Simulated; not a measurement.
{"formula": "MnTiGeO6", "space_group": "P4_2nm", "property": "lattice thermal conductivity", "of": {"temperature_K": 300}, "method": {"name": "the phonons' Boltzmann equation with three-phonon, four-phonon and isotope scattering but none by spins, and wave-like tunnelling between branches, on forces from r²SCAN+U", "program": "The DFT code, phono3py 4.13 and FourPhonon 1.3, with our own scripts for the force constants", "known_error": "In our test of r²SCAN near 300 K on 44 crystals that are bonded in three dimensions, it lay typically 13% above single crystals' measured values and 50% above polycrystals', and one in ten was off by a factor of 2. None of those was a metal or a magnet, or held hydrogen."}, "notes": ["The conductivity is a mean over directions, for the perfect lattice as it is at 0 K, whether or not that survives to this temperature.", "The force constants were fitted to the forces in 78 randomly displaced supercells, with Born charges found by perturbation theory with PBEsol+U, on the crystal as relaxed in that, with a U of 3.9 eV on Mn.", "The forces are those of the ferromagnetic state that was calculated, at 0 K. Heat that the spins carry is left out, and so is their scattering of phonons. That scattering would lower the lattice's part, above all where the spins are disordered. In our test at 300 K, MnF₂, MnO and MnTe, and NiO and Fe₂O₃ with a U, came out at 0.7 to 1.4 times their measured conductivities, but Cr₂O₃ at 3.4 times.", "The strongest bonds set the cubic forces' share, which says little of a loosely held atom.", "The carriers' medians are weighted by the heat that each mode carries, and that of the free path needn't be the product of the other two. These medians follow whichever modes still carry the heat, so more scattering can raise them.", "Branches are counted from the lowest at each wavevector.", "The phonons' mesh has 405 wavevectors, and a listed mode's share of the heat is that of all its equivalent wavevectors together. The modes nearest Γ also stand for the longer waves that the mesh misses, so their shares, and those of the lowest frequencies, depend on the mesh.", "Tunnelling between branches is in the conductivity, and is left out of the shares of the heat and of the medians.", "The crystal is taken as perfectly ordered, and any mixing of its elements on one kind of site, as in a solid solution, would usually lower the conductivity, and greatly if their masses differ widely.", "The heat capacity and the diffusivity too are the vibrations' alone.", "Wavevectors q are in the reciprocal axes of the conventional cell.", "The remaining notes are on the crystal's structure and ground state.", "In our tests on oxides, the gap in r²SCAN with a U missed measured ones by 0.5 eV on average, and was about as often too wide as too narrow.", "r²SCAN+U can choose the wrong magnetic order, or give one to a crystal that really has none."], "caution": "The crystal's structure or ground state is in some doubt; see the notes after the results.", "structure": {"cell": {"a": 4.473, "c": 8.73}, "sites": [["Mn", "2a", 0, 0, 0], ["Ti", "2a", 0, 0, 0.331], ["Ge", "2a", 0, 0, 0.6661], ["O", "4c", 0.1888, 0.1888, 0.832], ["O", "4c", 0.1971, 0.1971, 0.5041], ["O", "4c", 0.1981, 0.1981, 0.164]], "relaxed_in": "r²SCAN+U (U = 1.7 eV on Mn and 1.4 eV on Ti)", "starting_structure": "a calculated one from the Alexandria database"}, "values": {"conductivity_W_per_m_K": 18, "conductivity_by_axis_W_per_m_K": {"a": 17, "b": 17, "c": 21}, "isotopically_pure_conductivity_W_per_m_K": 19, "conductivity_in_100_nm_grains_W_per_m_K": 11, "conductivity_by_axis_within_one_100_nm_grain_W_per_m_K": {"a": 10, "b": 10, "c": 12}, "frequency_below_which_heat_is_carried_in_100_nm_grains_cm-1": {"50%": 147, "90%": 323}, "percent_of_heat_by_the_lowest_three_branches_in_100_nm_grains": 50, "lattice_thermal_diffusivity_mm2_per_s": 6.0, "isochoric_heat_capacity_MJ_per_m3_K": 3.02, "heat_carriers": {"median_free_path_nm": 58, "median_speed_km_per_s": 4.6, "median_lifetime_ps": 11, "percent_of_heat_capacity_that_carries_half_the_heat": 0.84}, "frequency_below_which_heat_is_carried_cm-1": {"50%": 102, "90%": 272}, "percent_of_heat_by_frequency_cm-1": {"0 to 50": 12, "50 to 100": 32, "100 to 150": 25, "150 to 200": 11, "200 to 250": 7, "250 to 300": 5, "300 to 350": 4, "over 350": 4}, "percent_of_heat_by_branch": {"1": 30, "2": 17, "3": 20, "4": 4, "5": 6, "6": 1, "7 to 54": 21}, "modes_that_carry_the_most_heat": [{"branch": 3, "at": "q = (1/9, 0, 1/5)", "equivalent_wavevectors": 8, "frequency_cm-1": 102, "speed_km_per_s": 9.0, "lifetime_ps": 18, "percent_of_heat": 6.0}, {"branch": 3, "at": "q = (0, 0, 1/5)", "equivalent_wavevectors": 2, "frequency_cm-1": 76, "speed_km_per_s": 9.8, "lifetime_ps": 50, "percent_of_heat": 5.4}, {"branch": 1, "at": "q = (1/9, 0, 0)", "equivalent_wavevectors": 4, "frequency_cm-1": 43, "speed_km_per_s": 5.1, "lifetime_ps": 71, "percent_of_heat": 4.8}, {"branch": 3, "at": "q = (1/9, 0, 0)", "equivalent_wavevectors": 4, "frequency_cm-1": 64, "speed_km_per_s": 7.6, "lifetime_ps": 23, "percent_of_heat": 3.4}, {"branch": 1, "at": "q = (1/9, 1/9, 0)", "equivalent_wavevectors": 4, "frequency_cm-1": 39, "speed_km_per_s": 3.3, "lifetime_ps": 110, "percent_of_heat": 2.8}, {"branch": 1, "at": "q = (1/9, 1/9, 1/5)", "equivalent_wavevectors": 8, "frequency_cm-1": 55, "speed_km_per_s": 4.2, "lifetime_ps": 39, "percent_of_heat": 2.7}, {"branch": 1, "at": "q = (1/9, 0, 1/5)", "equivalent_wavevectors": 8, "frequency_cm-1": 53, "speed_km_per_s": 4.6, "lifetime_ps": 30, "percent_of_heat": 2.6}, {"branch": 1, "at": "q = (2/9, 1/9, 0)", "equivalent_wavevectors": 8, "frequency_cm-1": 80, "speed_km_per_s": 6.8, "lifetime_ps": 15, "percent_of_heat": 2.3}], "heat_capacity_weighted_anharmonic_linewidth_percent_of_frequency": 1.4, "cubic_forces_at_classical_thermal_displacements_percent_of_harmonic": 13, "four_phonon_percent_of_heat_carrying_phonons_scattering": 3, "tunnelling_percent_of_conductivity": 4}, "ground_state": {"method": "r²SCAN+U", "program": "dft", "energy_above_hull_meV_per_atom": 22, "magnetic_order": "ferromagnetic", "kind_of_order_is_decided_in_this_method": false}, "notes_on_the_results": {"notes": ["The conductivity would be 3% higher without four-phonon scattering, and 1% higher in the relaxation-time approximation.", "Our own correction for the longest sound waves, which phono3py's mesh samples poorly, gives 15% of the conductivity.", "The grains' walls are taken to scatter every phonon. The conductivity in grains includes 0.66 W/(m K) of tunnelling, which was calculated again with the walls' scattering added to the modes' widths. The values by axis within one grain include tunnelling.", "Tunnelling isn't calculated again for the mean values without four-phonon scattering and with one isotope of each element, but is held at 0.65 W/(m K).", "By the fitted force constants, the lowest optical mode at Γ is 125 cm⁻¹, moving the atoms mostly perpendicular to c, with 52% of its kinetic energy on Ti and 39% on Ge; and the lowest mode of the waves that double the cell, at Z, is 86 cm⁻¹, moving the atoms mostly perpendicular to c, with 33% of its kinetic energy on Ge, 29% on Ti, 22% on O and 16% on Mn. A mode can be low because its atoms are heavy, so these shares needn't show which atom is held most loosely.", "A separate calculation of its harmonic spectrum, by frozen waves, found no imaginary mode at its own wavevectors.", "The remaining notes are on the crystal's structure and ground state.", "The magnetic order is undecided, since the lowest states are too close to rank with confidence.", "The gap depends on the order: in r²SCAN+U and on the same k-points, another state, with opposed spins and no net moment, has a gap that is 0.47 eV wider."]}, "run_times": {"this_property": ["Drawing of randomly displaced supercells: 3 s on 4 vCPUs (AMD EPYC).", "r²SCAN+U single point, 82 runs (spin-polarised): from 14 s (72 atoms, 2×2×2 k-mesh) to 1.8 min (90 atoms, 3×3×3 k-mesh) on 16 vCPUs (AMD EPYC), summing to 45 min.", "PBEsol+U single point, 14 runs (18 atoms, spin-polarised): from 10 s (36 k-points, light settings) to 35 s (288 k-points) on 4 vCPUs (AMD EPYC), summing to 4.0 min.", "PBEsol+U search for the lowest filling of the orbitals, 2 runs (18 atoms, 18 k-points, spin-polarised, light settings): 10 s each on 4 vCPUs (AMD EPYC).", "PBEsol+U relaxation (18 atoms, 100 k-points, spin-polarised, 5 steps): 12 s on 16 vCPUs (AMD EPYC).", "PBEsol+U single point with band energies (18 atoms, 216 k-points, bands at 91 k-points, spin-polarised): 19 s on 16 vCPUs (AMD EPYC).", "PBEsol+U single point with band energies (18 atoms, 216 k-points, bands at 3 k-points, spin-polarised): 24 s on 4 vCPUs (AMD EPYC).", "PBEsol+U DFPT permittivity and Born charges with their ground state (18 atoms, 216 k-points, 288-point k-mesh for the field's response in a reduced basis, spin-polarised): 7.8 min on 16 vCPUs (AMD EPYC).", "phono3py and FourPhonon, phonon Boltzmann transport with three-phonon scattering and randomly sampled four-phonon processes, after a fit of force constants to given forces (18 atoms, 405 three-phonon q-points): 2.5 min on 16 vCPUs (AMD EPYC).", "Together these used 15 vCPU-hours."]}}